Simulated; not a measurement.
{"formula": "C16H11F3N2O3", "space_group": "P-1", "property": "electric field gradients and quadrupole couplings", "method": {"name": "r²SCAN+rVV10", "program": "dft", "known_error": "In our tests on 74 crystals, 83 quadrupole couplings of various elements lay typically 10% from the measured ones, and within 25% four times in five, though small ones can be far off."}, "notes": ["The gradients are for atoms at rest. Vzz is the tensor's principal value of largest size. A coupling is the size of eQVzz/h, for the isotope's tabulated quadrupole moment Q (Stone, IAEA, INDC(NDS)-0833, 2021). A site's number counts its element's sites in the structure's order.", "Our tests had no ²H, and no ¹⁴N in a molecule. Where water or a CH₃, NH₃ or NH₄ group turns, a measured coupling is an average, and can be far smaller.", "The remaining notes are on the crystal's structure and ground state.", "In a crystal of molecules, the gap in r²SCAN+rVV10 was typically 35 to 45% narrower than by G₀W₀ in our tests."], "caution": "Some of these results are doubtful; see the notes after them.", "structure": {"cell": {"a": 7.037, "b": 9.912, "c": 11.087, "alpha": 70.45, "beta": 69.85, "gamma": 78.98}, "sites": [["C", "2i", 0.0039, 0.3397, 0.2233], ["C", "2i", 0.0698, 0.0186, 0.2322], ["C", "2i", 0.0851, 0.1377, 0.12], ["C", "2i", 0.0887, 0.3438, 0.4186], ["C", "2i", 0.1314, 0.5338, 0.7928], ["C", "2i", 0.1441, 0.3004, 0.3018], ["C", "2i", 0.163, 0.8867, 0.2159], ["C", "2i", 0.1881, 0.1284, 0.9906], ["C", "2i", 0.2208, 0.315, 0.4936], ["C", "2i", 0.2721, 0.8761, 0.087], ["C", "2i", 0.2813, -0.003, 0.9752], ["C", "2i", 0.3371, 0.2298, 0.261], ["C", "2i", 0.3391, 0.6239, 0.1671], ["C", "2i", 0.4103, 0.2416, 0.4534], ["C", "2i", 0.4529, 0.7865, 0.4622], ["C", "2i", 0.4688, 0.1997, 0.337], ["H", "2i", -0.0124, 0.0285, 0.3318], ["H", "2i", 0.0588, 0.5996, 0.5507], ["H", "2i", 0.1529, 0.7942, 0.3033], ["H", "2i", 0.1972, 0.2231, 0.9046], ["H", "2i", 0.1786, 0.3488, 0.5836], ["H", "2i", 0.1759, 0.6141, 0.212], ["H", "2i", 0.3655, -0.0142, 0.8765], ["H", "2i", 0.3871, 0.2019, 0.1678], ["H", "2i", 0.4096, 0.6173, 0.2429], ["H", "2i", 0.4092, 0.5388, 0.1203], ["H", "2i", 0.3829, 0.8559, 0.6951], ["O", "2i", 0.1837, 0.4348, 0.744], ["O", "2i", 0.2068, 0.5366, 0.8947], ["O", "2i", 0.3759, 0.7553, 0.0611], ["N", "2i", 0.0094, 0.726, 0.8627], ["N", "2i", 0.1324, 0.6578, 0.9334], ["F", "2i", 0.2808, 0.8687, 0.5024], ["F", "2i", 0.3956, 0.6633, 0.4633], ["F", "2i", 0.455, 0.1459, 0.6678]], "relaxed_in": "r²SCAN+rVV10", "starting_structure": "a measured one from the Crystallography Open Database"}, "values": {"sites": {"C1": {"Vzz_1e21_V_per_m2": 2.3, "asymmetry": 0.09}, "C2": {"Vzz_1e21_V_per_m2": 2.72, "asymmetry": 0.21}, "C3": {"Vzz_1e21_V_per_m2": 3.34, "asymmetry": 0.62}, "C4": {"Vzz_1e21_V_per_m2": 2.89, "asymmetry": 0.2}, "C5": {"Vzz_1e21_V_per_m2": -3.26, "asymmetry": 0.12}, "C6": {"Vzz_1e21_V_per_m2": 2.29, "asymmetry": 0.85}, "C7": {"Vzz_1e21_V_per_m2": 1.94, "asymmetry": 0.15}, "C8": {"Vzz_1e21_V_per_m2": 3.15, "asymmetry": 0.33}, "C9": {"Vzz_1e21_V_per_m2": 3.27, "asymmetry": 0.19}, "C10": {"Vzz_1e21_V_per_m2": -3.56, "asymmetry": 0.13}, "C11": {"Vzz_1e21_V_per_m2": 2.19, "asymmetry": 0.21}, "C12": {"Vzz_1e21_V_per_m2": 2.83, "asymmetry": 0.21}, "C13": {"Vzz_1e21_V_per_m2": 4.73, "asymmetry": 0.04}, "C14": {"Vzz_1e21_V_per_m2": -1.88, "asymmetry": 0.69}, "C15": {"Vzz_1e21_V_per_m2": -4.22, "asymmetry": 0.07}, "C16": {"Vzz_1e21_V_per_m2": 2.96, "asymmetry": 0.14}, "H1": {"Vzz_1e21_V_per_m2": 2.86, "asymmetry": 0.07, "isotope": "2H", "quadrupole_coupling_size_MHz": 0.198, "highest_NQR_line_MHz": 0.152}, "H2": {"Vzz_1e21_V_per_m2": 2.86, "asymmetry": 0.07, "isotope": "2H", "quadrupole_coupling_size_MHz": 0.197, "highest_NQR_line_MHz": 0.151}, "H3": {"Vzz_1e21_V_per_m2": 2.93, "asymmetry": 0.08, "isotope": "2H", "quadrupole_coupling_size_MHz": 0.203, "highest_NQR_line_MHz": 0.156}, "H4": {"Vzz_1e21_V_per_m2": 2.7, "asymmetry": 0.07, "isotope": "2H", "quadrupole_coupling_size_MHz": 0.187, "highest_NQR_line_MHz": 0.143}, "H5": {"Vzz_1e21_V_per_m2": 2.7, "asymmetry": 0.07, "isotope": "2H", "quadrupole_coupling_size_MHz": 0.186, "highest_NQR_line_MHz": 0.143}, "H6": {"Vzz_1e21_V_per_m2": 2.65, "asymmetry": 0.09, "isotope": "2H", "quadrupole_coupling_size_MHz": 0.183, "highest_NQR_line_MHz": 0.141}, "H7": {"Vzz_1e21_V_per_m2": 2.93, "asymmetry": 0.07, "isotope": "2H", "quadrupole_coupling_size_MHz": 0.203, "highest_NQR_line_MHz": 0.156}, "H8": {"Vzz_1e21_V_per_m2": 2.82, "asymmetry": 0.09, "isotope": "2H", "quadrupole_coupling_size_MHz": 0.195, "highest_NQR_line_MHz": 0.15}, "H9": {"Vzz_1e21_V_per_m2": 2.66, "asymmetry": 0.08, "isotope": "2H", "quadrupole_coupling_size_MHz": 0.184, "highest_NQR_line_MHz": 0.142}, "H10": {"Vzz_1e21_V_per_m2": 2.8, "asymmetry": 0.1, "isotope": "2H", "quadrupole_coupling_size_MHz": 0.194, "highest_NQR_line_MHz": 0.15}, "H11": {"Vzz_1e21_V_per_m2": 2.88, "asymmetry": 0.06, "isotope": "2H", "quadrupole_coupling_size_MHz": 0.199, "highest_NQR_line_MHz": 0.152}, "O1": {"Vzz_1e21_V_per_m2": -11.3, "asymmetry": 0.67, "isotope": "17O", "quadrupole_coupling_size_MHz": 7.0, "highest_NQR_line_MHz": 1.96}, "O2": {"Vzz_1e21_V_per_m2": 17.2, "asymmetry": 0.25, "isotope": "17O", "quadrupole_coupling_size_MHz": 10.6, "highest_NQR_line_MHz": 3.15}, "O3": {"Vzz_1e21_V_per_m2": 17.1, "asymmetry": 0.69, "isotope": "17O", "quadrupole_coupling_size_MHz": 10.6, "highest_NQR_line_MHz": 2.95}, "N1": {"Vzz_1e21_V_per_m2": 2.87, "asymmetry": 0.9, "Vzz_axis": "towards a neighbouring N", "isotope": "14N", "quadrupole_coupling_size_MHz": 1.42, "highest_NQR_line_MHz": 1.38}, "N2": {"Vzz_1e21_V_per_m2": 10.3, "asymmetry": 0.03, "Vzz_axis": "at 49° to its shortest bond (to N)", "isotope": "14N", "quadrupole_coupling_size_MHz": 5.1, "highest_NQR_line_MHz": 3.87}, "F1": {"Vzz_1e21_V_per_m2": 27.1, "asymmetry": 0.04}, "F2": {"Vzz_1e21_V_per_m2": 27.3, "asymmetry": 0.05}, "F3": {"Vzz_1e21_V_per_m2": 27.3, "asymmetry": 0.05}}}, "ground_state": {"method": "r²SCAN+rVV10", "program": "dft", "energy_above_hull_meV_per_atom": 363, "magnetic_order": "none"}, "notes_on_the_results": {"notes": ["By Löwdin's projections, N1's p orbital along the axis of Vzz holds 1.10 electrons, and the two across it 1.28 each on average; N2's p orbital along the axis of Vzz holds 0.82 electrons, and the two across it 1.31 each on average. These counts move charge from anions to cations, so they compare only between sites with like neighbours, and to about 0.03 electron. In our tests such counts followed large changes of a gradient, but not always those of about 10%.", "Where the asymmetry is near 1, Vzz's sign and axis say little.", "The remaining notes are on the crystal's structure and ground state.", "Its volume ends 9% smaller and its cell's a ends 6% shorter than in the measured structure from which it began. The calculation leaves out thermal and zero-point expansion."]}, "run_times": {"this_property": ["r²SCAN+rVV10 single point with electric field gradients (70 atoms, 60 k-points): 27 s on 16 vCPUs (AMD EPYC).", "r²SCAN+rVV10 single point (70 atoms, 60 k-points): 40 s on 16 vCPUs (AMD EPYC).", "Together these used 18 vCPU-minutes."]}}